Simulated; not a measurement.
{"formula": "Rb2Cd(SeO3)2", "space_group": "R-3m", "property": "point defect", "of": {"defect": "O vacancy"}, "method": {"name": "DD-RSH-CAM supercell at one k-point, with the atoms held where r²SCAN left them after a search in PBEsol, and corrected for its size", "program": "VASP 6.6.1, with our DFT code for the band gap and the permittivities, and pydefect 0.10.1 for the correction", "known_error": "Seven anion vacancies' levels were 0.2 eV from measured ones on average."}, "notes": ["Charges from +2 to −2 were calculated, in a supercell of 66 atoms whose images lie 11.0 Å apart. There, at one mean-value k-point, away from Γ, VASP relaxed ten defect structures with PBEsol, and then, with r²SCAN, the best at each charge that the defect held. A relaxation stops, often at its first step in the second functional, once it is predicted to gain under 4 meV more in the first or 8 meV in the second, and that gain is counted. One that runs out of steps may have up to 50 meV left. The size correction (after Kumagai and Oba) uses a static permittivity of 5.0 to 9.0 by axis.", "Only the nearest neighbours are listed, so longer bonds may be left out.", "The remaining notes are on the crystal's structure and ground state.", "The gap in r²SCAN is typically 20 to 30% too narrow, by our tests."], "caution": "Some of these results are doubtful; see the notes after them.", "structure": {"cell": {"a": 5.756, "c": 19.718}, "sites": [["Rb", "6c", 0, 0, 0.1968], ["Cd", "3a", 0, 0, 0], ["Se", "6c", 0, 0, 0.3732], ["O", "18h", 0.1546, 0.8454, 0.5903]], "relaxed_in": "r²SCAN", "starting_structure": "a measured one from the Crystallography Open Database"}, "values": {"host_band_gap_eV": 7.51, "stable_charges": [2, 1, 0, -1, -2], "transition_levels": [{"charges": "+2/+1", "above_valence_band_eV": 2.15, "below_conduction_band_eV": 5.36}, {"charges": "+1/0", "above_valence_band_eV": 3.51, "below_conduction_band_eV": 4.0}, {"charges": "0/-1", "above_valence_band_eV": 6.2, "below_conduction_band_eV": 1.3}, {"charges": "-1/-2", "above_valence_band_eV": 6.21, "below_conduction_band_eV": 1.3}]}, "ground_state": {"method": "r²SCAN", "program": "our DFT code", "energy_above_hull_meV_per_atom": 0, "magnetic_order": "none"}, "notes_on_the_results": {"notes": ["VASP then ran DD-RSH-CAM on five of the defect's structures and on the perfect cell, with the atoms held. Those are the states that were stable in r²SCAN or might become so, and the hybrid hasn't tested any other charge. The valence-band top is the perfect cell's highest level, moved by r²SCAN's step from its k-point to the true top, and the gap of 7.5 eV is DD-RSH-CAM's by our DFT code. DD-RSH-CAM's share of exact exchange falls from 100% at short range to 33% at long range, which is the inverse of the crystal's electronic permittivity, and is half way between at 0.4 Å.", "As the Fermi level rises through the gap, the defect's charge goes from +2 to +1, then 0, then −1, then −2. (+2/+1) lies 2.15 eV above the valence-band top and 5.36 eV below the conduction-band bottom. (+1/0) lies 3.51 eV above the valence-band top and 4.00 eV below the conduction-band bottom. (0/−1) lies 6.20 eV above the valence-band top and 1.30 eV below the conduction-band bottom. (−1/−2) lies 6.21 eV above the valence-band top and 1.30 eV below the conduction-band bottom.", "Counting from the valence-band top, the study from r²SCAN's energies, in HSE06's gap of 5.4 eV, has (+2/+1) at 0.90 eV; (+1/0) at 2.28 eV; (0/−1) at 4.66 eV; (−1/−2) at 4.69 eV. That puts (+2/+1) 4.55 eV, (+1/0) 3.16 eV, (0/−1) 0.79 eV and (−1/−2) 0.76 eV below HSE06's conduction-band bottom.", "At a charge of +2, one O atom nearby moves 1.3 Å towards the site, and then has 2 Se at 1.90 Å and 1 Cd at 2.42 Å. At a charge of +1, with one unpaired electron and 97% of the atoms' spin on one Se and two O, its nearest Se (at first 1.70 Å away) moves about 0.15 Å inwards. At a charge of 0, its nearest Se (at first 1.70 Å away) moves about 0.15 Å inwards. At a charge of −1, with one unpaired electron and 66% of the atoms' spin on one Cd and two O, its nearest Se (at first 1.70 Å away) moves about 0.35 Å inwards. At a charge of −2, its nearest Se (at first 1.70 Å away) moves about 0.3 Å inwards.", "At a charge of −2, DD-RSH-CAM leaves a force of 2.2 eV/Å, net of any in the perfect cell, on an atom, so that state might gain up to some tenths of an eV by relaxing.", "The charge −1 is stable by only 0.01 eV, which is within this method's error, so it may not be stable at all. In the study in r²SCAN, the last hole at a charge of +2 is bound hardly more deeply, if at all, than one that traps itself in the perfect crystal, which gains 0.88 eV with its self-interaction avoided. So it may belong or pass to the host, and that charge may not be stable. In the study in r²SCAN, the last electron at a charge of −1 and −2 is bound hardly more deeply, if at all, than one that traps itself in the perfect crystal, which gains 0.82 eV with its self-interaction avoided. So it may belong or pass to the host, and those charges may not be stable. In our tests on nine oxides of Zn, Cd or main-group metals, DD-RSH-CAM's gap was always wider than the measured one, by 0.7 eV on average. So this gap may be too wide, and levels may lie nearer one edge or both than is given."]}, "run_times": {"this_property": ["Our DFT code, r²SCAN DFPT permittivity and Born charges with their ground state (11 atoms, 4×4×4 k-mesh, further k-points of its own for the field's response): 11 s on 16 vCPUs (AMD EPYC).", "Our DFT code, RPA@r²SCAN dielectric matrix at one q-point with its ground state (11 atoms, 4 k-points, 787 empty bands, 150 eV screening cutoff): 16 s on 16 vCPUs (Intel Xeon).", "Our DFT code, DD-RSH-CAM single point (11 atoms, 36 k-points): 40 s on 16 vCPUs (Intel Xeon).", "Our DFT code, DD-RSH-CAM's screened stand-in single point with band energies (11 atoms, 36 k-points, bands at 3 k-points): 51 s on 16 vCPUs (Intel Xeon).", "Our DFT code, r²SCAN single point (11 atoms, 4×4×4 k-mesh): 9 s on 4 vCPUs (Intel Xeon).", "Our DFT code, HSE06 single point with band energies (11 atoms, 36 k-points, bands at 3 k-points): 24 s on 16 vCPUs (Intel Xeon).", "Our DFT code, r²SCAN single point with band energies (11 atoms, 108 k-points, bands at 4 k-points): 11 s on 4 vCPUs (Intel Xeon).", "Our DFT code, r²SCAN DFPT Γ-point phonons, permittivity and Born charges with their ground state (11 atoms, 4×4×4 k-mesh, further k-points of its own for the field's response): 36 s on 16 vCPUs (Intel Xeon).", "pydefect, finite-size charge corrections, 16 runs: 2 to 5 s each on 4 vCPUs, summing to 39 s.", "Its runs, timed or not, include those on the perfect crystal, and the semilocal search for the defect's structures."]}}